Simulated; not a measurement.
{"formula": "SiSe2", "space_group": "P2_1/c", "property": "relaxed structure and formation energy", "method": {"name": "r²SCAN+rVV10", "program": "dft", "known_error": "On layered crystals in our tests, it missed measured formation enthalpies by 0.08 eV per atom and volumes by 1.9% on average. Its competing phases and elements may have used any of our builds. Put on one zero, their energies agreed within 0.13 meV per atom in nine of ten, but about one magnetic run in fifty ended in another state."}, "notes": ["A learned potential took the relaxation's first steps, and DFT finished it. No distortion of lower symmetry was looked for, except any that an order of spins or orbitals brings, so the crystal may be unstable against one.", "The hull is built from a list of measured and predicted phases of these elements, in the same method. Most of those were relaxed by a learned potential and then loosely by DFT, which in a few left the potential's cell as it was.", "A label such as Si1 counts that element's sites, in the structure's order.", "The formation energy is relative to diamond Si and trigonal Se.", "The list of phases keeps few compounds that are far from stable, so others may well be bound, and the lowest mixture would then be lower.", "The gap in r²SCAN+rVV10 is typically 20 to 30% too narrow, by our tests."], "structure": {"cell": {"a": 6.302, "b": 16.984, "c": 6.173, "beta": 100.23}, "sites": [["Si", "4e", 0.1231, 0.0644, 0.1221], ["Si", "4e", 0.3649, 0.1951, 0.3578], ["Se", "4e", 0.0084, 0.0488, 0.7524], ["Se", "4e", -0.0024, 0.6809, 0.2584], ["Se", "4e", 0.4929, 0.1918, 0.7288], ["Se", "4e", 0.4856, 0.0778, 0.2434]], "relaxed_in": "r²SCAN+rVV10", "before_relaxation": {"source": "a calculated one from the Materials Cloud three-dimensional crystals database, as copied in the data set Massive Atomic Diversity", "space_group": "P2_1/c", "cell": {"a": 6.246, "b": 17.341, "c": 6.121, "beta": 99.37}, "sites": [["Si", "4e", 0.1172, 0.065, 0.1204], ["Si", "4e", 0.3469, 0.1956, 0.3561], ["Se", "4e", 0.0125, 0.0464, 0.7475], ["Se", "4e", 0.0164, 0.6791, 0.2663], ["Se", "4e", 0.4718, 0.1916, 0.7301], ["Se", "4e", 0.4809, 0.0814, 0.2455]]}}, "values": {"formation_energy_eV_per_atom": -0.5, "energy_above_hull_meV_per_atom": 0, "cohesive_energy_eV_per_atom": 3.91, "band_gap_eV": 2.64, "gap_is_direct": true, "least_direct_gap_eV": 2.64, "density_g_per_cm3": 3.8, "volume_Å3_per_atom": 27.09, "magnetic_order": "none", "dimensions_of_bonding": 2, "is_polar": false, "nearest_neighbours_Å": {"Si–Se": 2.28}, "neighbours": {"Si1": "4 Se (2 at 2.28 and 2 at 2.29 Å) [SiSe₄ tetrahedron, angles 100 to 117°]", "Si2": "4 Se (2 at 2.28 and 2 at 2.29 Å) [SiSe₄ tetrahedron, angles 100 to 118°]", "Se1": "2 Si at 2.28 Å (80° apart)", "Se2": "2 Si at 2.28 and 2.29 Å (80° apart)", "Se3": "2 Si at 2.28 and 2.29 Å (104° apart)", "Se4": "2 Si at 2.29 Å (80° apart)"}, "shortest_distances_of_other_pairs_Å": {"Si–Si": 2.93}, "lowest_mixture_of_other_formulas": [{"formula": "Se", "share_of_atoms": 0.667}, {"formula": "Si", "share_of_atoms": 0.333}], "energy_above_that_mixture_meV_per_atom": -500}, "measured": ["Measured on SiSe2 (phase not stated): band gap 2.4 eV.", "Measured on SiSe2 (phase not stated): cohesive energy 3.61 eV per atom (heats of formation).", "Measured on SiSe2 (phase not stated): density 3.665 g/cm³.", "Measured on SiSe2 (Ibam): density 3.65 g/cm³.", "Measured on SiSe2 (Ibam): formation enthalpy -180 kJ/mol (298 K, thermochemical tables).", "Measured on SiSe2 (phase not stated): formation enthalpy -177.6 kJ/mol, or -0.6136 eV/atom (single crystal, 298.15 K, fluorine combustion calorimetry).", "Measured on SiSe2 (Ibam): volume 28.28 Å³/atom (diffraction)."], "notes_on_the_results": {"notes": ["Through its 4 Se, Si1 shares edges with 2 Si. Through its 4 Se, Si2 shares an edge with 1 Si, and corners with 2 Si (Si–Se–Si 104°).", "The strongest bonds, judged by their lengths, form layers, and the shortest contact between those is Se–Se at 3.70 Å.", "Another structure of this formula, one built by analogy with a form of GeSe₂, in space group I-42d, whose strongest bonds, judged by their lengths, form a three-dimensional network, is level with the crystal, and its volume is about 6% smaller.", "Another structure of this formula, a measured one (COD 2107125) in space group Ibam, whose strongest bonds, judged by their lengths, form chains, lies 11 meV per atom above the crystal.", "No moments survive from a start with parallel spins.", "The band gap is direct, at a point near k = (0.4, 0, −0.47). Here k is in the reciprocal axes of the conventional cell."]}, "run_times": {"relaxation_and_ground_state": ["The learned potential PET-MAD, first guess at the structure, which DFT may not use (24 atoms): 15 s on 4 vCPUs (AMD EPYC).", "r²SCAN+rVV10 single point (24 atoms, 16 k-points, spin-polarised): 15 s on 16 vCPUs (AMD EPYC).", "r²SCAN+rVV10 relaxation (24 atoms, 16 k-points, 9 steps): 30 s on 16 vCPUs (Intel Xeon).", "r²SCAN+rVV10 relaxation (24 atoms, 64 k-points, 2 steps): 4 s on one H100 GPU.", "r²SCAN+rVV10 single point with band energies (24 atoms, 16 k-points, bands at 63 k-points): 3 s on one H100 GPU.", "r²SCAN+rVV10 single point with band energies (24 atoms, 16 k-points, bands at 12 k-points): 43 s on 4 vCPUs (Intel Xeon).", "r²SCAN+rVV10 single point with band energies (24 atoms, 16 k-points, bands at 30 k-points): 47 s on 16 vCPUs (Intel Xeon).", "Together these used 28 vCPU-minutes and 7 s of an H100."]}}